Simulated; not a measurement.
{"formula": "CsK2NpO5", "space_group": "Immm", "property": "Mössbauer parameters", "of": {"nucleus": "237Np"}, "method": {"name": "r²SCAN", "program": "dft", "known_error": "In our tests its isomer shifts missed 6 measured ones by 6 mm/s on average, of a range of 92."}, "notes": ["The parameters are for atoms at rest. They are calculated with harder PAW data than usual. Velocities are for the γ ray of 59.54 keV. The coupling is eQVzz, for the ground level's tabulated quadrupole moment Q of +3886 mb (Stone, IAEA, INDC(NDS)-0833, 2021).", "The isomer shift is against NpAl₂, from the density at the nucleus by a straight line that is fitted to the measured shifts of 6 sites. So few sites, of which only one is in a metal, make the known error itself unsure. The one of Np(VI) was missed by 16 mm/s when it was left out of the fit. We haven't compared this nucleus's calculated couplings with measured ones.", "Spin–orbit coupling is left out, which can move the gradients at and beside Np. In our tests it moved some heavy elements' by next to nothing, and Bi's in Bi₂Se₃ by over half.", "The remaining notes are on the crystal's structure and ground state.", "Where empty 5f levels set the gap, that in r²SCAN can be far narrower than a hybrid functional's, and we haven't tested it against measurement.", "With spin–orbit coupling a gap in r²SCAN is usually too narrow, so it needn't be nearer the real one than the gap without."], "values": {"sites": {"Np": {"isomer_shift_mm_per_s": -81, "quadrupole_coupling_mm_per_s": -92.05, "Vzz_1e21_V_per_m2": -47.0, "asymmetry": 0.02, "Vzz_axis": "along a"}}}, "structure": {"cell": {"a": 4.376, "b": 6.553, "c": 12.072}, "sites": [["Cs", "2a", 0, 0, 0], ["K", "4j", 0.5, 0, 0.273], ["Np", "2c", 0.5, 0.5, 0], ["O", "2d", 0.5, 0, 0.5], ["O", "8l", 0, 0.2065, 0.3843]], "relaxed_in": "r²SCAN", "starting_structure": "a calculated one from the Alexandria database"}, "ground_state": {"method": "r²SCAN", "program": "dft", "energy_above_hull_meV_per_atom": 0, "magnetic_order": "none"}, "run_times": {"this_property": ["r²SCAN single point with electric field gradients (9 atoms, 243 k-points, 800 eV cutoff): 78 s on 4 vCPUs (Intel Xeon)."]}}